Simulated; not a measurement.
{"formula": "Ba3Mg8Ag3", "space_group": "Immm", "property": "plasma frequency and Fermi velocity", "method": {"name": "r²SCAN", "program": "The DFT code and BoltzTraP2 26.3.1", "known_error": "In our tests on 28 metals, its plasma frequencies missed the measured ones by 13% in the median and were mostly too high, most of all in the magnets Fe and FeSn, at 1.7 and 2.6 times the measured."}, "notes": ["BoltzTraP2 interpolated the bands from 1642 irreducible k-points. The sums over the Fermi surface are at 300 K, without spin–orbit coupling. The plasma frequency is Drude's, unscreened. All electrons are taken to have one mean free path λ, which isn't calculated. Correlations that make electrons heavier are left out."], "structure": {"cell": {"a": 5.095, "b": 11.218, "c": 14.361}, "sites": [["Ba", "2a", 0, 0, 0], ["Ba", "4i", 0, 0, 0.3331], ["Mg", "8l", 0, 0.285, 0.1041], ["Mg", "8l", 0, 0.3429, 0.3167], ["Ag", "2d", 0.5, 0, 0.5], ["Ag", "4h", 0, 0.252, 0.5]], "relaxed_in": "r²SCAN", "starting_structure": "a calculated one from the Alexandria database"}, "values": {"plasma_frequency_eV": 3.26, "rms_fermi_velocity_1e5_m_per_s": 4.76, "resistivity_times_mean_free_path_1e-16_ohm_m2": 24.3, "lowest_plasma_frequency_eV": 2.99, "highest_plasma_frequency_eV": 3.4, "resistivity_times_mean_free_path_along_best_axis_1e-16_ohm_m2": 22.4, "resistivity_times_mean_free_path_along_worst_axis_1e-16_ohm_m2": 28.3}, "ground_state": {"method": "r²SCAN", "program": "dft", "energy_above_hull_meV_per_atom": 82, "magnetic_order": "none"}, "notes_on_the_results": {"notes": ["The plasma frequency is 3.40 eV along c, 3.38 along a and 2.99 along b, with a root mean square of 3.26. On their own k-mesh, these sums have 0.53 states per eV and atom at the Fermi level.", "The resistivity times λ is 22.4 × 10⁻¹⁶ Ω m² along c, 23.0 along a and 28.3 along b, with a harmonic mean of 24.3."]}, "run_times": {"this_property": ["r²SCAN single point with band energies, 10 runs (14 atoms, 135 k-points): from 21 s (bands at 320 k-points) to 88 s (bands at 821 k-points) on 16 vCPUs, summing to 7.5 min.", "BoltzTraP2, band interpolation and Boltzmann transport, 5 runs (14 atoms, 9 bands): from 2 s (54 irreducible k-points) to 14 s (1,642 irreducible k-points) on 4 vCPUs (Intel Xeon), summing to 29 s.", "Together these used 2.0 vCPU-hours."]}}